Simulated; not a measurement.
{"formula": "YHfIn", "space_group": "P4/nmm", "property": "relaxed structure and formation energy", "method": {"name": "r²SCAN", "program": "dft", "known_error": "On alloys and other crystals with few anions or none in our tests, it missed measured formation enthalpies by 0.05 eV per atom and volumes by 1.5% on average. Its competing phases and elements may have used any of our builds. Put on one zero, their energies agreed within 0.13 meV per atom in nine of ten, but about one magnetic run in fifty ended in another state."}, "notes": ["A learned potential took the relaxation's first steps, and DFT finished it. No distortion of lower symmetry was looked for, except any that an order of spins or orbitals brings, so the crystal may be unstable against one.", "The values with spin–orbit coupling rest on a further run, with no atom moved and the spins started along c. All the others leave it out.", "The hull is built from a list of measured and predicted phases of these elements, in the same method. Most of those were relaxed by a learned potential and then loosely by DFT, which in a few left the potential's cell as it was.", "In our tests the cohesive energies of 22 transition metals missed by 0.4 eV per atom on average, and a compound carries its elements' errors in proportion.", "The states at the Fermi level are averaged over about 0.1 eV.", "The formation energy is relative to hcp Y (ferromagnetic in r²SCAN, unlike the real metal; the moments lower that metal by about 40 meV per Y atom), hcp Hf and tetragonal In.", "Our list of phases has no other structure of this formula, so none was compared."], "caution": "Some of these results are doubtful; see the notes after them.", "values": {"formation_energy_eV_per_atom": -0.342, "energy_above_hull_meV_per_atom": 72, "cohesive_energy_eV_per_atom": 4.64, "band_gap_eV": 0.0, "states_at_fermi_level_per_eV_per_atom": 0.61, "unenhanced_sommerfeld_coefficient_mJ_per_K2_per_mol_of_atoms": 1.43, "density_g_per_cm3": 8.05, "volume_Å3_per_atom": 26.29, "magnetic_order": "antiferromagnetic", "kind_of_order_is_decided_in_this_method": true, "net_moment_μB_per_formula_unit": 0.0, "formation_energy_with_spin_orbit_eV_per_atom": -0.345, "band_gap_with_spin_orbit_eV": 0.0, "states_at_fermi_level_with_spin_orbit_per_eV_per_atom": 0.6, "dimensions_of_bonding": 3, "is_polar": false, "nearest_neighbours_Å": {"Hf–In": 3.07, "Y–In": 3.16}, "neighbours": {"Y": "5 In (4 at 3.16 and 1 at 3.29 Å), 4 Hf at 3.55 Å and 4 Y at 4.08 Å", "Hf": "4 In at 3.07 Å, 4 Hf at 3.09 Å and 4 Y at 3.55 Å [cuboctahedron]", "In": "4 Hf at 3.07 Å and 5 Y (4 at 3.16 and 1 at 3.29 Å)"}, "lowest_mixture_of_other_formulas": [{"formula": "YIn", "space_group": "Cmcm", "share_of_atoms": 0.667, "formation_energy_eV_per_atom": -0.621, "structure_is_by_analogy": true}, {"formula": "Hf", "share_of_atoms": 0.333}], "energy_above_that_mixture_meV_per_atom": 72}, "structure": {"origin_choice": 2, "cell": {"a": 4.375, "c": 8.239}, "sites": [["Y", "2c", 0.25, 0.25, 0.3389], ["Hf", "2a", 0.75, 0.25, 0], ["In", "2c", 0.25, 0.25, 0.738]], "relaxed_in": "r²SCAN", "before_relaxation": {"source": "a calculated one from the Alexandria database", "space_group": "P4/nmm", "origin_choice": 2, "cell": {"a": 4.386, "c": 8.196}, "sites": [["Y", "2c", 0.25, 0.25, 0.3375], ["Hf", "2a", 0.75, 0.25, 0], ["In", "2c", 0.25, 0.25, 0.7363]]}}, "notes_on_the_results": {"notes": ["The YIn in the mixture lies 17 meV per atom below a measured form, which is in space group Pm-3m (COD 1539397).", "DFT often gives a metal weak moments that the real one lacks, so this one's may not be real."]}, "run_times": {"relaxation_and_ground_state": ["The learned potential PET-MAD, first guess at the structure, which DFT may not use (6 atoms): 10 s on 4 vCPUs (AMD EPYC).", "r²SCAN single point, 11 runs: from 9 s (6 atoms, 64 k-points, spin-polarised) to 83 s (12 atoms, 196 k-points, spin-polarised, light settings) on 4 vCPUs (Intel Xeon), summing to 6.0 min.", "r²SCAN single point, 4 runs (12 atoms, spin-polarised): from 12 s (147 k-points, light settings) to 19 s (288 k-points) on 16 vCPUs (AMD EPYC), summing to 65 s.", "r²SCAN relaxation, 8 runs: from 8 s (6 atoms, 216 k-points, spin-polarised, 4 steps) to 56 s (12 atoms, 288 k-points, spin-polarised, 4 steps) on 16 vCPUs, summing to 3.3 min.", "r²SCAN relaxation (6 atoms, 294 k-points, 5 steps): 32 s on 4 vCPUs (Intel Xeon).", "r²SCAN single point (6 atoms, 294 k-points, spin-polarised, light settings): 3.4 min on 4 vCPUs (Intel Xeon).", "r²SCAN single point with band energies (12 atoms, 288 k-points, bands at 100 k-points, spin-polarised): 62 s on 16 vCPUs (Intel Xeon).", "r²SCAN single point with density of states, 2 runs (12 atoms, 98 k-points, 784-point k-mesh for the density of states, spin-polarised): 19 to 24 s each on 16 vCPUs (AMD EPYC).", "r²SCAN+SOC single point with density of states (12 atoms, 98 k-points, 784-point k-mesh for the density of states): 55 s on 16 vCPUs (AMD EPYC).", "Together these used 2.5 vCPU-hours."]}}